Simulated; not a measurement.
{"material": "amorphous Si₄₄B₄₀Al₁₆ oxynitride with 27% N", "family": "silicate glasses and oxynitrides", "design": {"base": "Si", "second": "Al", "second_percent": 16, "third": "B", "third_percent": 40, "fourth": null, "fourth_percent": 0, "nitrogen": 27}, "nominal_atomic_percent": {"Al": 6.36, "B": 15.9, "N": 16.27, "O": 43.98, "Si": 17.49}, "method": "One cell of this glass, which learned potentials quenched from the melt and DFT then relaxed. One cell's values scatter about the glass's. Springs kept the hot anions from pairing. So fast a quench leaves more disorder than a real glass has, and the composition may really crystallise or unmix. VASP then calculated the cells in r²SCAN+rVV10 at one k-point, without spin. A cell counts as relaxed if no force is over 0.15 eV/Å. A learned potential proposes how the ions follow a strain or a field, and directions in which it slides are pinned. That can leave one cell's modulus a fifth too high. The moduli are Voigt's averages, an upper bound. Neighbours are counted within 1.32 times the cation's usual distance to its three nearest anions, and their means are over the cations. The mean bond length averages each kind of bond's median. The formation energy is from the elements' crystals and molecules, whose runs had their own cutoff and k-meshes, with no correction. The electrons' responses are plain r²SCAN's. The spectrum is of independent electrons on a finer mesh, with the empty bands raised by HSE06's shift. Tauc's line is fitted where α is 30,000 to 200,000 per cm, and no gap is given where it ends well below the cells' lowest transitions. The index is at 633 nm, from ε∞ in a finite field, with that spectrum's dispersion.", "check_against_measurements": {"summary": "Against measurements on dense films and bulk glasses of oxides and oxynitrides, this method's mean error, and its root-mean-square error in a change, were: density 1% low and 5% (45 cases); Young's modulus 18% low and 21% (29 cases); index 1% high and 3% (34 cases); dielectric constant κ 3% low and 37% (76 cases); Tauc gap 13% low and 23% (31 cases, and 1 with no value). Over amorphous materials of all sorts, they were 1% high and 2% for 50 bond lengths, and 1% high and 13% for 53 coordination numbers. No formation energy or thermal conductivity was compared.", "properties": {"density": {"bar": "met", "least_change_taken_as_resolved": "12%"}, "Young's modulus": {"bar": "missed, with an error in a change of 21% (23% among films), against a bar of 11% and 64% for predicting no change", "least_change_taken_as_resolved": "26%"}, "refractive index": {"bar": "missed, with an error in a change of 4.1% among films, against a bar of 3.5% and 19% for predicting no change", "least_change_taken_as_resolved": "7%"}, "dielectric constant κ": {"bar": "missed, with an error in a change of 37% (45% among films), against a bar of 15% and 90% for predicting no change", "least_change_taken_as_resolved": "57%"}, "Tauc gap": {"bar": "missed, with an error in a change of 23%, against a bar of 9% and 39% for predicting no change", "least_change_taken_as_resolved": "26%"}, "mean bond length": {"bar": "missed, with an error in a change of 2.7% among films, against a bar of 2% and 22% for predicting no change", "least_change_taken_as_resolved": "4%"}, "mean coordination number": {"bar": "missed, with an error in a change of 13% (15% among films), against a bar of 10% and 69% for predicting no change", "least_change_taken_as_resolved": "17%"}}}, "caution": "Some of these results are doubtful; see the notes after them.", "atoms_in_the_cell": {"Al": 6, "B": 16, "N": 16, "O": 43, "Si": 17}, "density_g_per_cm3": 2.274, "youngs_modulus_gpa": 68.456, "mean_coordination": 3.538, "mean_bond_length_angstrom": 1.589, "formation_energy_ev_per_atom": -2.267, "bulk_modulus_gpa": 45.674, "shear_modulus_gpa": 27.378, "failures": [], "structure_from_the_learned_potential": {"cubic_cell_side_angstrom": 10.812, "positions_angstrom": {"Al": [[2.348, 8.796, 8.71], [6.266, 3.01, 2.057], [10.764, 4.946, 10.12], [8.116, 0.914, 0.732], [4.721, 3.66, 6.426], [10.346, 5.25, 3.339]], "B": [[9.66, 3.043, 10.719], [5.762, 7.843, 2.604], [9.465, 8.089, 7.459], [9.419, 7.955, 3.435], [0.849, 3.424, 1.417], [1.147, 7.597, 10.75], [4.109, 6.254, 1.57], [5.381, 0.461, 1.024], [0.929, 6.749, 7.15], [1.081, 0.587, 7.687], [0.299, 4.607, 5.677], [4.13, 1.073, 4.987], [7.793, 4.704, 0.022], [3.49, 7.843, 3.458], [1.712, 10.094, 0.529], [4.928, 7.702, 8.885]], "N": [[0.417, 3.051, 0.062], [2.561, 4.298, 8.617], [1.04, 5.955, 5.803], [1.689, 8.791, 10.607], [9.179, 4.379, 10.725], [7.121, 5.622, 9.86], [9.23, 8.915, 2.362], [1.051, 1.878, 8.417], [4.152, 8.849, 8.647], [4.404, 7.337, 2.46], [3.757, 5.243, 6.363], [2.067, 7.063, 7.915], [4.611, 6.307, 8.81], [5.038, 10.638, 10.682], [2.573, 7.019, 4.204], [10.545, 7.025, 3.472]], "O": [[0.471, 0.499, 6.453], [7.461, 10.282, 3.745], [6.077, 10.748, 8.103], [3.137, 0.852, 4.072], [6.681, 8.062, 1.632], [9.09, 0.909, 2.193], [4.739, 2.344, 5.065], [8.588, 7.646, 10.74], [7.043, 4.155, 1.01], [1.131, 0.354, 10.745], [6.048, 8.043, 3.934], [9.556, 9.326, 6.875], [6.988, 1.222, 5.906], [6.757, 9.354, 6.069], [0.125, 4.348, 2.083], [6.437, 1.451, 1.146], [4.952, 3.855, 9.941], [3.028, 5.413, 1.737], [8.996, 1.919, 10.478], [6.216, 8.138, 9.386], [7.038, 2.742, 3.61], [7.89, 10.074, 0.316], [10.101, 4.449, 4.821], [0.004, 4.583, 8.435], [0.795, 8.784, 5.343], [3.012, 2.136, 10.178], [9.955, 10.552, 4.443], [4.987, 6.074, 0.58], [8.362, 7.648, 8.121], [3.448, 9.17, 3.728], [10.507, 7.219, 7.404], [8.574, 7.982, 4.541], [2.039, 2.973, 1.897], [6.409, 3.839, 6.027], [4.634, 0.09, 5.786], [2.685, 4.305, 4.075], [0.665, 6.43, 10.737], [4.617, 3.408, 2.386], [4.357, 2.574, 7.744], [1.634, 10.274, 8.187], [2.228, 10.252, 1.779], [4.765, 0.229, 2.252], [0.918, 3.574, 6.304]], "Si": [[1.125, 3.54, 7.924], [2.742, 5.569, 5.093], [3.378, 10.545, 2.889], [5.293, 9.952, 9.277], [1.418, 1.797, 10.096], [3.228, 5.775, 7.936], [6.511, 2.55, 5.083], [3.161, 3.982, 2.527], [7.207, 8.927, 4.595], [8.099, 8.699, 1.075], [10.604, 10.004, 5.806], [6.119, 10.792, 6.496], [3.753, 3.131, 9.126], [0.954, 7.365, 4.605], [8.983, 10.483, 3.158], [7.633, 7.206, 9.493], [5.438, 5.386, 10.014]]}}, "structure_relaxed_by_dft": {"cubic_cell_side_angstrom": 10.799, "positions_angstrom": {"Al": [[2.346, 8.788, 8.696], [6.255, 2.991, 2.036], [10.76, 4.935, 10.099], [8.09, 0.91, 0.694], [4.717, 3.664, 6.404], [10.3, 5.241, 3.321]], "B": [[9.646, 3.032, 10.689], [5.767, 7.821, 2.6], [9.453, 8.098, 7.445], [9.415, 7.965, 3.432], [0.85, 3.421, 1.409], [1.164, 7.579, 10.749], [4.109, 6.243, 1.567], [5.345, 0.457, 1.026], [0.921, 6.745, 7.138], [1.08, 0.592, 7.676], [0.307, 4.597, 5.666], [4.106, 1.065, 5.006], [7.792, 4.693, 0.016], [3.506, 7.834, 3.459], [1.715, 10.071, 0.551], [4.916, 7.682, 8.87]], "N": [[0.426, 3.045, 0.05], [2.562, 4.289, 8.621], [1.041, 5.952, 5.79], [1.705, 8.777, 10.604], [9.176, 4.373, 10.709], [7.122, 5.615, 9.841], [9.221, 8.929, 2.361], [1.061, 1.875, 8.41], [4.153, 8.833, 8.632], [4.408, 7.319, 2.457], [3.747, 5.237, 6.358], [2.056, 7.056, 7.913], [4.609, 6.291, 8.798], [4.985, 10.543, 10.721], [2.571, 7.023, 4.195], [10.526, 7.018, 3.457]], "O": [[0.478, 0.514, 6.438], [7.421, 10.273, 3.737], [6.078, 10.738, 8.134], [3.096, 0.846, 4.108], [6.691, 8.036, 1.628], [9.04, 0.923, 2.166], [4.73, 2.335, 5.054], [8.598, 7.625, 10.733], [7.041, 4.141, 1.005], [1.135, 0.353, 10.754], [6.057, 8.009, 3.932], [9.548, 9.341, 6.87], [6.972, 1.22, 5.917], [6.74, 9.344, 6.078], [0.121, 4.332, 2.083], [6.41, 1.445, 1.1], [4.962, 3.838, 9.921], [3.018, 5.408, 1.725], [8.987, 1.908, 10.434], [6.21, 8.134, 9.393], [7.021, 2.708, 3.59], [7.875, 10.053, 0.288], [10.095, 4.438, 4.809], [0.008, 4.587, 8.413], [0.778, 8.799, 5.306], [3.03, 2.111, 10.159], [9.912, 10.58, 4.438], [4.989, 6.056, 0.578], [8.351, 7.668, 8.121], [3.498, 9.164, 3.725], [10.481, 7.215, 7.368], [8.582, 8.006, 4.548], [2.042, 2.964, 1.887], [6.405, 3.843, 5.995], [4.616, 0.095, 5.818], [2.699, 4.301, 4.069], [0.689, 6.407, 10.718], [4.619, 3.417, 2.375], [4.351, 2.573, 7.717], [1.629, 10.261, 8.178], [2.204, 10.228, 1.814], [4.727, 0.309, 2.268], [0.944, 3.569, 6.291]], "Si": [[1.129, 3.535, 7.911], [2.733, 5.568, 5.087], [3.36, 10.546, 2.907], [5.31, 9.903, 9.302], [1.431, 1.783, 10.089], [3.218, 5.768, 7.929], [6.503, 2.537, 5.071], [3.156, 3.977, 2.519], [7.194, 8.916, 4.602], [8.102, 8.69, 1.074], [10.581, 10.018, 5.784], [6.105, 10.779, 6.522], [3.758, 3.121, 9.11], [0.95, 7.367, 4.591], [8.943, 10.494, 3.15], [7.634, 7.204, 9.487], [5.438, 5.373, 10.001]]}}, "notes_on_the_results": {"known_limit": "Over the 6 cells of amorphous Si₄₄B₄₀Al₁₆ oxynitride with 27% N, 10 of the 96 B atoms have only two neighbours. The learned potential's fast quench often leaves such atoms, so boron's coordination here, and the properties that depend on it, needn't be a real glass's."}, "run_times": ["melt and quench on the learned potential PET-MAD-S 1.6 (with VASP's single points, to correct its pressure), 6 runs (98 to 103 atoms): 3,777 to 5,904 s each on 4 vCPUs (AMD EPYC, Intel Xeon).", "r²SCAN+rVV10 relaxation in VASP, 6 runs (98 to 103 atoms): 262 to 582 s each on 16 vCPUs (AMD EPYC, Intel Xeon).", "r²SCAN response to a field in VASP, 4 runs (98 to 103 atoms): 622 to 1,195 s each on 16 vCPUs (AMD EPYC, Intel Xeon).", "r²SCAN+rVV10 force constants in VASP, 4 runs (98 to 103 atoms): 373 to 607 s each on 16 vCPUs (AMD EPYC, Intel Xeon).", "r²SCAN+rVV10 elastic constants in VASP, 6 runs (98 to 103 atoms): 545 to 752 s each on 16 vCPUs (AMD EPYC, Intel Xeon).", "HSE06 levels in VASP, 4 runs (98 to 103 atoms): 91 to 132 s each on 16 vCPUs (AMD EPYC, Intel Xeon).", "r²SCAN optical spectrum in VASP, 4 runs (98 to 103 atoms): 408 to 535 s each on 16 vCPUs (AMD EPYC).", "r²SCAN response to a field in VASP (again, by damped steps, as the Born charges had missed their sum rule) (103 atoms): 820 s on 16 vCPUs (Intel Xeon)."]}